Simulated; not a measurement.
{"formula": "Ir3Zn2Ga", "space_group": "Cmmm", "property": "relaxed structure and formation energy", "method": {"name": "r²SCAN", "program": "our DFT code", "known_error": "On alloys and other crystals with few anions or none in our tests, it missed measured formation enthalpies by 0.05 eV per atom and volumes by 1.5% on average. Its competing phases and elements may have used any of our builds. Put on one zero, their energies agreed within 0.13 meV per atom in nine of ten, but about one magnetic run in fifty ended in another state."}, "notes": ["A learned potential took the relaxation's first steps, and DFT finished it. No distortion of lower symmetry was looked for, except any that an order of spins or orbitals brings, so the crystal may be unstable against one.", "The values with spin–orbit coupling rest on a further run, with no atom moved. All the others leave it out. In our tests on six compounds, our DFT code and VASP differed by 0.01 eV per atom on average in the coupling's effect on the formation energy.", "The hull is built from a list of measured and predicted phases of these elements, in the same method. Most of those were relaxed by a learned potential and then loosely by DFT, which in a few left the potential's cell as it was.", "In our tests the cohesive energies of 22 transition metals missed by 0.4 eV per atom on average, and a compound carries its elements' errors in proportion.", "The states at the Fermi level are averaged over about 0.1 eV.", "A label such as Ir1 counts that element's sites, in the structure's order.", "The formation energy is relative to fcc Ir, hcp Zn and α-Ga.", "Our list of phases has no other structure of this formula, so none was compared."], "structure": {"cell": {"a": 4.252, "b": 12.759, "c": 6.013}, "sites": [["Ir", "4k", 0, 0, 0.2502], ["Ir", "8n", 0, 0.3319, 0.2537], ["Zn", "2b", 0.5, 0, 0], ["Zn", "2c", 0.5, 0, 0.5], ["Zn", "4i", 0, 0.1668, 0], ["Ga", "4j", 0, 0.1638, 0.5]], "relaxed_in": "r²SCAN", "before_relaxation": {"source": "a calculated one from the Alexandria database", "space_group": "Cmmm", "cell": {"a": 4.29, "b": 12.885, "c": 6.103}, "sites": [["Ir", "4k", 0, 0, 0.25], ["Ir", "8n", 0, 0.332, 0.2544], ["Zn", "2b", 0.5, 0, 0], ["Zn", "2c", 0.5, 0, 0.5], ["Zn", "4i", 0, 0.1671, 0], ["Ga", "4j", 0, 0.1638, 0.5]]}}, "values": {"formation_energy_eV_per_atom": -0.334, "energy_above_hull_meV_per_atom": 16, "cohesive_energy_eV_per_atom": 4.86, "band_gap_eV": 0.0, "states_at_fermi_level_per_eV_per_atom": 0.29, "unenhanced_sommerfeld_coefficient_mJ_per_K2_per_mol_of_atoms": 0.69, "density_g_per_cm3": 15.82, "volume_Å3_per_atom": 13.59, "magnetic_order": "none", "formation_energy_with_spin_orbit_eV_per_atom": -0.309, "band_gap_with_spin_orbit_eV": 0.0, "states_at_fermi_level_with_spin_orbit_per_eV_per_atom": 0.35, "dimensions_of_bonding": 3, "is_polar": false, "nearest_neighbours_Å": {"Ir–Ga": 2.57, "Ir–Zn": 2.6}, "neighbours": {"Ir1": "2 Ga at 2.57 Å, 6 Zn (4 at 2.60 and 2 at 2.61 Å) and 6 Ir (1 at 3.00, 1 at 3.01 and 4 at 3.02 Å)", "Ir2": "3 Ga (2 at 2.59 and 1 at 2.61 Å), 5 Zn at 2.60 to 2.63 Å and 6 Ir at 2.96 to 3.05 Å", "Zn1": "8 Ir (4 at 2.60 and 4 at 2.63 Å) and 6 Zn at 3.01 Å", "Zn2": "8 Ir (4 at 2.60 and 4 at 2.61 Å), 4 Ga at 2.98 Å and 2 Zn at 3.01 Å", "Zn3": "8 Ir (2 at 2.60, 2 at 2.61 and 4 at 2.62 Å), 4 Zn at 3.01 Å and 2 Ga at 3.01 Å", "Ga": "8 Ir (2 at 2.57, 4 at 2.59 and 2 at 2.61 Å) and 4 Zn (2 at 2.98 and 2 at 3.01 Å)"}, "shortest_distances_of_other_pairs_Å": {"Ga–Ga": 3.06}, "lowest_mixture_of_other_formulas": [{"formula": "Ir2ZnGa", "space_group": "Fm-3m", "share_of_atoms": 0.667, "formation_energy_eV_per_atom": -0.406, "structure_is_from": "the Materials Project"}, {"formula": "IrZn", "space_group": "C2/m", "share_of_atoms": 0.333, "formation_energy_eV_per_atom": -0.24, "structure_is_from": "OQMD"}], "energy_above_that_mixture_meV_per_atom": 16}, "notes_on_the_results": {"notes": ["No lower state came from starting with parallel spins."]}, "run_times": {"relaxation_and_ground_state": ["The learned potential PET-MAD, first guess at the structure, which DFT may not use (12 atoms): 12 s on 4 vCPUs (Intel Xeon).", "Our DFT code, r²SCAN single point, 5 runs (12 atoms): from 10 s (72 k-points, spin-polarised) to 38 s (540 k-points) on 4 vCPUs (Intel Xeon), summing to 1.9 min.", "Our DFT code, r²SCAN relaxation (12 atoms, 216 k-points, 5 steps): 7 s on 16 vCPUs (Intel Xeon).", "Our DFT code, r²SCAN single point with band energies (12 atoms, 270 k-points, bands at 220 k-points): 12 s on 16 vCPUs (Intel Xeon).", "Our DFT code, r²SCAN single point with density of states (12 atoms, 144 k-points, 1,152-point k-mesh for the density of states): 16 s on 16 vCPUs (Intel Xeon).", "Our DFT code, r²SCAN+SOC single point with density of states (12 atoms, 144 k-points, 1,152-point k-mesh for the density of states): 54 s on 16 vCPUs (Intel Xeon).", "Together these used 32 vCPU-minutes."]}}